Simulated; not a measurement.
{"formula": "CeOs2", "space_group": "P6_3/mmc", "property": "Bader charges", "method": {"name": "r²SCAN, with Bader's analysis of the density", "program": "our DFT code", "known_error": "In our tests on over 100 crystals, our DFT code's and VASP's mean charges of an element differed by 0.01 e in the median, and by about 0.3 e at most, in perchlorates, where our DFT code's match a calculation with all the electrons."}, "notes": ["A Bader charge is not an oxidation state: in a salt it's usually smaller, and in an alloy it also counts how the atoms share the space.", "Our own script averages the atoms' charges, and gives any maximum of the density on a bond between two like atoms of a non-metal or metalloid to those atoms.", "Electrons between the atoms, as in an electride, count as an atom's unless the density has a maximum there.", "The values leave out spin–orbit coupling.", "The remaining notes are on the crystal's structure and ground state.", "r²SCAN leaves the 4f electron of trivalent Ce at the Fermi level, which can make an insulator a metal. A partly filled 4f shell has several states in r²SCAN, and a calculation can end in one that is up to 0.1 eV per atom above the lowest."], "values": {"mean_charges_e": {"Ce": 1.4, "Os": -0.7}, "mean_basin_volumes_Å3": {"Ce": 17.5, "Os": 18.6}}, "structure": {"cell": {"a": 5.301, "c": 8.985}, "sites": [["Ce", "4f", "1/3", "2/3", 0.0704], ["Os", "2a", 0, 0, 0], ["Os", "6h", 0.8297, 0.6594, 0.25]], "relaxed_in": "r²SCAN", "starting_structure": "a calculated one from the Materials Project"}, "ground_state": {"method": "r²SCAN", "program": "our DFT code", "energy_above_hull_meV_per_atom": 0, "magnetic_order": "none"}, "run_times": {"this_property": ["Our DFT code, r²SCAN single point with Bader charges (12 atoms, 600 k-points): 96 s on 4 vCPUs (AMD EPYC)."]}}